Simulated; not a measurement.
{"formula": "C6H11AlCl2O", "space_group": "P-1", "property": "orbital make-up of the electronic states", "method": {"name": "r²SCAN+rVV10, with Löwdin's projections of the states", "program": "our DFT code", "known_error": "In our tests on 61 crystals, our DFT code and VASP agreed within 0.05 eV on a centre and 1 point on a share nine times in ten, but another choice of orbitals often changes a share by 10 to 60% of itself, and typically moves a centre by 0.1 eV, or by 0.3 for an early metal's d and 0.7 for a metal's p."}, "notes": ["Our DFT code projects the states on free atoms' orbitals, made orthogonal by Löwdin's method, and our own script averages over energy, so counts and shares are approximate.", "A shell's centre is the mean energy of the middle 80% of its filled states, over all its element's atoms, and its marks are the means around their 10% and 90% points. Its count includes its share of the bonds, so a formally empty shell has one too.", "What a shell has below the lowest energy that is counted, as in the 2s bands of N, O and F, is left out, so its count can be short.", "Energies are from the valence-band top, and states are counted down to −12 eV. A shell may have gaps between its marks, so its centre is a mean and needn't be a level. Weight in a distant band can pull a mark far out, and the centre too.", "The shares of the highest filled and the lowest empty state are means over any states that are degenerate with them. Those within 0.3 eV can differ, since a flatter band nearby can outweigh that state.", "The remaining notes are on the crystal's structure and ground state.", "In a crystal of molecules, the gap in r²SCAN+rVV10 was typically 35 to 45% narrower than by G₀W₀ in our tests."], "caution": "Some of these results are doubtful; see the notes after them.", "values": {"filled_shells": {"Al 3p": {"electrons_per_atom": 0.8, "centre_eV": -2.82, "lower_mark_eV": -6.1, "upper_mark_eV": -1.2}, "H 1s": {"electrons_per_atom": 0.7, "centre_eV": -3.3, "lower_mark_eV": -8.2, "upper_mark_eV": -0.5}, "C 2p": {"electrons_per_atom": 3.0, "centre_eV": -3.09, "lower_mark_eV": -7.3, "upper_mark_eV": -0.5}, "O 2p": {"electrons_per_atom": 4.8, "centre_eV": -3.91, "lower_mark_eV": -7.6, "upper_mark_eV": -0.9}, "Cl 3p": {"electrons_per_atom": 5.5, "centre_eV": -1.44, "lower_mark_eV": -3.2, "upper_mark_eV": -0.5}}, "shares_within_0.3_eV_of_the_valence_band_top_percent": {"C 2p": 51, "Cl 3p": 20, "H 1s": 19, "O 2p": 10, "the rest": 1}, "shares_within_0.3_eV_of_the_conduction_band_bottom_percent": {"H 1s": 13, "C 2p": 11, "Cl 3p": 10, "Al 3p": 2, "O 2p": 1, "the rest": 63}, "shares_of_the_highest_filled_state_percent": {"C 2p": 49, "Cl 3p": 21, "H 1s": 16, "O 2p": 13, "the rest": 1}, "shares_of_the_lowest_empty_state_percent": {"H 1s": 24, "C 2p": 9, "Cl 3p": 7, "Al 3p": 3, "O 2p": 1, "the rest": 57}}, "structure": {"cell": {"a": 6.497, "b": 8.473, "c": 8.672, "alpha": 100.66, "beta": 111.24, "gamma": 98.66}, "sites": [["Al", "2i", 0.1331, 0.1359, 0.1305], ["H", "2i", 0.0306, 0.6614, 0.4971], ["H", "2i", 0.0271, 0.7041, 0.2201], ["H", "2i", 0.107, 0.1773, 0.4822], ["H", "2i", 0.1629, 0.889, 0.3839], ["H", "2i", 0.1898, 0.0095, 0.7129], ["H", "2i", 0.3089, 0.5013, 0.7614], ["H", "2i", 0.3899, 0.4417, 0.5908], ["H", "2i", 0.3435, 0.6066, 0.1379], ["H", "2i", 0.3824, 0.332, 0.9934], ["H", "2i", 0.4797, 0.7906, 0.3009], ["H", "2i", 0.5191, 0.168, 0.9745], ["C", "2i", -0.0009, 0.8005, 0.3084], ["C", "2i", 0.0916, 0.2764, 0.5758], ["C", "2i", 0.1704, 0.1153, 0.7959], ["C", "2i", 0.3251, 0.3943, 0.6776], ["C", "2i", 0.4006, 0.2326, 0.9012], ["C", "2i", 0.4913, 0.308, 0.7845], ["O", "2i", 0.0836, 0.0466, 0.9103], ["Cl", "2i", 0.026, 0.3567, 0.1684], ["Cl", "2i", 0.4563, 0.1442, 0.3144]], "relaxed_in": "r²SCAN+rVV10", "starting_structure": "a measured one from the Crystallography Open Database"}, "ground_state": {"method": "r²SCAN+rVV10", "program": "our DFT code", "energy_above_hull_meV_per_atom": 59, "magnetic_order": "none"}, "notes_on_the_results": {"notes": ["The rest of the states lies in shells that aren't named, such as most elements' outer s, or in no orbital, as between the atoms. At the conduction-band bottom it is so large that the named shells are a poor description."]}, "run_times": {"this_property": ["Our DFT code, r²SCAN+rVV10 single point with density of states (42 atoms, 60 k-points, 490-point k-mesh for the density of states): 2.2 min on 16 vCPUs (Intel Xeon)."]}}